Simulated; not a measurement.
{"material": "Sr₀.₅Pb₀.₅SnO₃/Ba₀.₅Pb₀.₅Zr₀.₅Ge₀.₅O₃ on NdScO₃(001)", "family": "junctions of perovskite oxides", "design": {"substrate": "NdScO3", "face": "001", "first": "Sr0.5Pb0.5SnO3", "second": "Ba0.5Pb0.5Zr0.5Ge0.5O3"}, "junction": "Sr₀.₅Pb₀.₅SnO₃/Ba₀.₅Pb₀.₅Zr₀.₅Ge₀.₅O₃ on NdScO₃(001)", "structure": "perovskite", "substrate": "NdScO₃", "face": "(001)", "method": {"program": "dft", "version": "0.2.0 for most permittivities and relaxations of superlattices", "settings": "PAW at 520 eV. Each layer is relaxed in r²SCAN as a strained bulk crystal. Its band edges are those of a dielectric-dependent hybrid, which is PBE0 with its share of exact exchange set once to the inverse of the layer's electronic permittivity in r²SCAN. r²SCAN adds the shifts from a finer k-mesh and from spin–orbit coupling. The potentials at the atoms of an r²SCAN superlattice line up the two layers, whose middles are held while the interfaces relax, and the barriers are the mean of its two interfaces'."}, "check_against_measurements": {"summary": "The barrier for holes was compared with five measured junctions (Schafranek et al., 2011; Treske et al., 2015; Baniecki et al., 2017; Kim et al., 2019; Hoffmann et al., 2026), which are too few for a verdict. Two of the five are photoemission values that their authors think 0.3 and 0.4 eV too small, and two more junctions were left out since laboratories disagree. Its mean error was 0.58 eV in a value, more than the measured values' mean size of 0.34 eV, and 0.43 eV in a change between two junctions, which beats predicting no change (0.73 eV) only through one of the five. Two barriers calculated as 1.1 eV were measured as 0.16 and 0.30 eV, and one calculated as −0.54 eV as 0.15 eV. HSE06, which hadn't been chosen beforehand, did better on the same five, with 0.37 eV in a value and 0.16 eV in a change. The barrier for electrons did worse than predicting no change, with a mean error of 1.2 eV on six junctions, whose values were derived from valence offsets and gaps, or from tunnelling fits that their authors call underestimates (Kim et al., 2017 and 2019; Cho et al., 2021). Alloys and the gaps are unchecked.", "properties": {"barrier for holes": {"bar": "missed, with too few cases, an error in a change of 0.43 eV, against a bar of 0.35 and 0.73 for predicting no change, and an error in a value of 0.58 eV, against a bar of 0.17", "least_change_taken_as_resolved": "0.75 eV"}}, "failed": {"barrier for electrons": "an error in a change of 0.83 eV, against a bar of 0.13 and 0.27 for predicting no change"}}, "warnings": "An alloy is one small ordered cell, the interfaces are undoped, and the atoms don't vibrate. Whether a layer could be grown, or would relax its strain, separate or take another structure, is untested. Each bulk layer keeps a centre of inversion, so a ferroelectric is calculated unpolarised. The superlattice's free planes can polarise. In five junctions with a titanate, barring their moves in the plane changed the r²SCAN line-up by up to 0.05 eV. Relaxed in the DFT code's r²SCAN, eleven alloys' lattice constants lay from 0.1% below to 0.8% above the interpolated ones, so an alloy's strains can be out by that much. Two B cations in equal amounts are in rock-salt order, whose gap may be far from a random alloy's. The layers share an AO plane at one interface and a BO₂ plane at the other, and the barriers are the mean of the two. Those planes leave no charge even where the cations' valences differ, so any electron gas is left out.", "definitions": "The barrier for electrons is the second layer's conduction edge less the first's, and that for holes is the first's valence edge less the second's. Of the four methods, the last is the result, and the only one that the check against measurements speaks of. The substrate only sets the lattice in the plane. Strain is positive under tension, against a lattice that in an alloy is interpolated linearly between calculated ones.", "barriers_from_the_first_layer_into_the_second_eV": {"r²SCAN": {"electrons": 1.543, "holes": 0.19}, "HSE06": {"electrons": 1.626, "holes": 0.178}, "dielectric-dependent hybrid": {"electrons": 1.588, "holes": 0.093}, "that hybrid with spin–orbit coupling": {"electrons": 0.985, "holes": 0.094}}, "calculated_alignment": "between straddling and staggered, as one barrier is under 0.1 eV", "layers": [{"material": "Sr₀.₅Pb₀.₅SnO₃", "is_an_ordered_model_of_an_alloy": true, "strains_along_the_cell_vectors_in_the_plane_percent": [-1.01, -1.01], "principal_strains_in_the_plane_percent": [-1.01, -1.01], "strain_along_the_growth_percent": 0.98, "mean_bonds_A": {"Sn–O": 2.058}, "mean_B_O_B_angles_degrees": {"in the plane": 157.8, "across the plane": 160.8}, "electronic_permittivity_r2scan": 4.72, "share_of_exact_exchange": 0.212, "orbitals_of_the_edges_r2scan": {"valence": {"O 2s": 0.006, "O 2p": 0.736, "Sn 5p": 0.01, "Pb 6s": 0.244}, "conduction": {"O 2s": 0.149, "O 2p": 0.256, "Sn 5s": 0.533, "Sr 5s": 0.016, "Pb 6s": 0.042}}, "gap_eV": {"r²SCAN": 2.309, "HSE06": 2.96, "dielectric-dependent hybrid": 3.365, "that hybrid with spin–orbit coupling": 3.345}, "structure_before_relaxing_A": {"symbols": ["O", "O", "O", "O", "O", "O", "O", "O", "O", "O", "O", "O", "Sn", "Sn", "Sn", "Sn", "Sr", "Pb", "Sr", "Pb"], "cell": [[5.683, 0.0, 0.0], [0.0, 5.683, 0.0], [0.0, 0.0, 8.168616]], "positions": [[1.278675, 1.562825, -0.204215], [4.120175, 1.278675, 0.204215], [1.562825, 4.404325, -0.204215], [4.404325, 4.120175, 0.204215], [0.28415, 0.0, 2.042154], [2.55735, 2.8415, 2.042154], [1.278675, 1.562825, 4.288523], [4.120175, 1.278675, 3.880093], [1.562825, 4.404325, 4.288523], [4.404325, 4.120175, 3.880093], [-0.28415, 0.0, 6.126462], [3.12565, 2.8415, 6.126462], [0.0, 0.0, 0.0], [2.8415, 2.8415, 0.0], [0.0, 0.0, 4.084308], [2.8415, 2.8415, 4.084308], [2.8415, 0.0, 2.042154], [0.0, 2.8415, 2.042154], [2.8415, 0.0, 6.126462], [0.0, 2.8415, 6.126462]]}, "structure_after_relaxing_A": {"symbols": ["O", "O", "O", "O", "O", "O", "O", "O", "O", "O", "O", "O", "Sn", "Sn", "Sn", "Sn", "Sr", "Pb", "Sr", "Pb"], "cell": [[5.683, 0.0, 0.0], [0.0, 5.683, 0.0], [0.0, 0.0, 8.19832]], "positions": [[1.233062, 1.607576, 7.902158], [4.028214, 1.190723, 0.214645], [1.654786, 4.492277, 7.983675], [4.449938, 4.075424, 0.296162], [0.338861, 0.074648, 2.04958], [2.495838, 2.86623, 2.04958], [1.233062, 1.607576, 4.395323], [4.028214, 1.190723, 3.884515], [1.654786, 4.492277, 4.313805], [4.449938, 4.075424, 3.802998], [5.344139, -0.074648, 6.14874], [3.187162, 2.81677, 6.14874], [0.0, -0.0, -0.0], [2.8415, 2.8415, -0.0], [0.0, -0.0, 4.09916], [2.8415, 2.8415, 4.09916], [2.871354, -0.134872, 2.04958], [-0.008557, 2.735797, 2.04958], [2.811646, 0.134872, 6.14874], [0.008557, 2.947203, 6.14874]]}}, {"material": "Ba₀.₅Pb₀.₅Zr₀.₅Ge₀.₅O₃", "is_an_ordered_model_of_an_alloy": true, "strains_along_the_cell_vectors_in_the_plane_percent": [-0.14, -0.14], "principal_strains_in_the_plane_percent": [-0.14, -0.14], "strain_along_the_growth_percent": -0.3, "mean_bonds_A": {"Zr–O": 2.098, "Ge–O": 1.919}, "mean_B_O_B_angles_degrees": {"in the plane": 179.5, "across the plane": 180.0}, "electronic_permittivity_r2scan": 5.13, "share_of_exact_exchange": 0.195, "orbitals_of_the_edges_r2scan": {"valence": {"O 2p": 0.777, "Pb 6s": 0.219}, "conduction": {"O 2s": 0.067, "O 2p": 0.063, "Zr 5s": 0.005, "Zr 4d": 0.413, "Ge 4p": 0.04, "Ba 6s": 0.013, "Ba 5p": 0.006, "Pb 6p": 0.388}}, "gap_eV": {"r²SCAN": 4.042, "HSE06": 4.764, "dielectric-dependent hybrid": 5.045, "that hybrid with spin–orbit coupling": 4.425}, "structure_before_relaxing_A": {"symbols": ["O", "O", "O", "O", "O", "O", "O", "O", "O", "O", "O", "O", "Zr", "Ge", "Ge", "Zr", "Ba", "Pb", "Ba", "Pb"], "cell": [[5.683, 0.0, 0.0], [0.0, 5.683, 0.0], [0.0, 0.0, 8.054796]], "positions": [[1.278675, 1.562825, -0.201377], [4.120175, 1.278675, 0.201377], [1.562825, 4.404325, -0.201377], [4.404325, 4.120175, 0.201377], [0.28414, 0.0, 2.013699], [2.55736, 2.8415, 2.013699], [1.278675, 1.562825, 4.228775], [4.120175, 1.278675, 3.826021], [1.562825, 4.404325, 4.228775], [4.404325, 4.120175, 3.826021], [-0.28414, 0.0, 6.041097], [3.12564, 2.8415, 6.041097], [0.0, 0.0, 0.0], [2.8415, 2.8415, 0.0], [0.0, 0.0, 4.027398], [2.8415, 2.8415, 4.027398], [2.8415, 0.0, 2.013699], [0.0, 2.8415, 2.013699], [2.8415, 0.0, 6.041097], [0.0, 2.8415, 6.041097]]}, "structure_after_relaxing_A": {"symbols": ["O", "O", "O", "O", "O", "O", "O", "O", "O", "O", "O", "O", "Zr", "Ge", "Ge", "Zr", "Ba", "Pb", "Ba", "Pb"], "cell": [[5.683, 0.0, 0.0], [0.0, 5.683, 0.0], [0.00045, 3.3e-05, 8.023758]], "positions": [[1.477857, 1.490417, 8.023666], [4.20561, 1.490414, 0.000224], [1.47784, 4.192619, 8.023534], [4.205593, 4.192616, 9.3e-05], [0.000371, 1e-06, 2.095922], [2.840635, 2.841588, 1.91595], [1.351318, 1.364142, 4.01188], [4.332135, 1.36413, 4.011759], [1.351315, 4.318903, 4.011999], [4.332132, 4.31889, 4.011879], [5.683079, 3.1e-05, 5.927836], [2.842815, 2.841445, 6.107808], [-0.0, -0.0, -0.0], [2.8415, 2.8415, -0.0], [0.000225, 1.6e-05, 4.011879], [2.841725, 2.841516, 4.011879], [2.841815, -1.3e-05, 2.005919], [0.00153, 2.841357, 2.005957], [2.841635, 4.6e-05, 6.017839], [-0.001081, 2.841676, 6.017802]]}}], "superlattice": {"thicknesses_A": {"Ba₀.₅Pb₀.₅Zr₀.₅Ge₀.₅O₃": 22.1, "Sr₀.₅Pb₀.₅SnO₃": 26.6}, "atoms_held": [1, 3, 6, 8, 11, 14, 17, 20, 23, 26, 29, 31, 34, 36, 39, 42, 45, 48, 51, 53, 56, 59, 63, 66, 70, 73, 76, 79, 82, 85, 89, 92, 95, 98, 102, 105, 108, 111, 115, 118], "structure_before_relaxing_A": {"symbols": ["O", "O", "O", "O", "O", "O", "O", "O", "O", "O", "O", "O", "O", "O", "O", "O", "O", "O", "O", "O", "O", "O", "O", "O", "O", "O", "O", "O", "O", "O", "O", "O", "O", "Zr", "Zr", "Zr", "Ge", "Ge", "Ge", "Ge", "Ge", "Zr", "Zr", "Zr", "Ba", "Ba", "Ba", "Pb", "Pb", "Pb", "Ba", "Ba", "Pb", "Pb", "Pb", "O", "O", "O", "O", "O", "O", "O", "O", "O", "O", "O", "O", "O", "O", "O", "O", "O", "O", "O", "O", "O", "O", "O", "O", "O", "O", "O", "O", "O", "O", "O", "O", "O", "O", "O", "O", "O", "O", "O", "Sn", "Sn", "Sn", "Sn", "Sn", "Sn", "Sn", "Sn", "Sn", "Sn", "Sn", "Sn", "Sn", "Sr", "Sr", "Sr", "Pb", "Pb", "Pb", "Sr", "Sr", "Sr", "Sr", "Pb", "Pb", "Pb"], "cell": [[5.683, 0.0, 0.0], [0.0, 5.683, 0.0], [0.001237, 9.1e-05, 48.709875]], "positions": [[1.478645, 1.490475, 48.709782], [1.477857, 1.490417, 8.023666], [1.478307, 1.49045, 16.047424], [4.20606, 1.490447, 8.023982], [4.20651, 1.49048, 16.04774], [1.478628, 4.192677, 48.70965], [1.47784, 4.192619, 8.023534], [1.47829, 4.192652, 16.047292], [4.206043, 4.192649, 8.023851], [4.206493, 4.192682, 16.047609], [0.000371, 5.683001, 2.095922], [0.000821, 3.4e-05, 10.11968], [0.001271, 6.7e-05, 18.143438], [2.840635, 2.841588, 1.91595], [2.841085, 2.841621, 9.939708], [2.841535, 2.841654, 17.963466], [1.351318, 1.364142, 4.01188], [1.351768, 1.364175, 12.035638], [1.352218, 1.364208, 20.059396], [4.332135, 1.36413, 4.011759], [4.332585, 1.364163, 12.035517], [4.333035, 1.364196, 20.059275], [1.351315, 4.318903, 4.011999], [1.351765, 4.318936, 12.035757], [1.352215, 4.318969, 20.059515], [4.332132, 4.31889, 4.011879], [4.332582, 4.318923, 12.035637], [4.333032, 4.318956, 20.059395], [5.683079, 3.1e-05, 5.927836], [0.000529, 6.4e-05, 13.951594], [2.842815, 2.841445, 6.107808], [2.843265, 2.841478, 14.131566], [2.843715, 2.841511, 22.155324], [0.0, 0.0, -0.0], [0.00045, 3.3e-05, 8.023758], [0.0009, 6.6e-05, 16.047516], [2.84195, 2.841533, 8.023758], [2.8424, 2.841566, 16.047516], [0.000225, 1.6e-05, 4.011879], [0.000675, 4.9e-05, 12.035637], [0.001125, 8.2e-05, 20.059395], [2.841725, 2.841516, 4.011879], [2.842175, 2.841549, 12.035637], [2.842625, 2.841582, 20.059395], [2.841815, 5.682987, 2.005919], [2.842265, 2e-05, 10.029677], [2.842715, 5.3e-05, 18.053435], [0.00153, 2.841357, 2.005957], [0.00198, 2.84139, 10.029715], [0.00243, 2.841423, 18.053473], [2.841635, 4.6e-05, 6.017839], [2.842085, 7.9e-05, 14.041597], [5.681919, 2.841676, 6.017802], [5.682369, 2.841709, 14.04156], [5.682819, 2.841742, 22.065318], [1.2343, 1.607667, 23.818752], [1.2343, 1.607667, 32.017072], [1.2343, 1.607667, 40.215392], [4.029451, 1.190814, 24.329559], [4.029451, 1.190814, 32.527879], [4.029451, 1.190814, 40.726199], [4.028214, 1.190723, 0.214645], [1.656024, 4.492368, 23.900269], [1.656023, 4.492368, 32.098589], [1.656023, 4.492368, 40.296909], [4.451176, 4.075515, 24.411076], [4.451176, 4.075515, 32.609396], [4.451176, 4.075515, 40.807716], [4.449938, 4.075424, 0.296162], [0.340098, 0.074739, 26.164494], [0.340098, 0.074739, 34.362814], [0.340098, 0.074739, 42.561134], [2.497075, 2.866321, 26.164494], [2.497076, 2.866321, 34.362814], [2.497076, 2.866321, 42.561134], [1.2343, 1.607667, 28.510237], [1.2343, 1.607667, 36.708557], [1.2343, 1.607667, 44.906877], [4.029451, 1.190814, 27.999429], [4.029451, 1.190814, 36.197749], [4.029451, 1.190814, 44.396069], [1.656023, 4.492368, 28.428719], [1.656024, 4.492368, 36.627039], [1.656024, 4.492368, 44.825359], [4.451176, 4.075515, 27.917912], [4.451176, 4.075515, 36.116232], [4.451176, 4.075515, 44.314552], [5.345376, 5.608443, 22.065334], [5.345376, 5.608443, 30.263654], [5.345376, 5.608443, 38.461974], [5.345376, 5.608443, 46.660294], [3.188399, 2.816861, 30.263654], [3.188399, 2.816861, 38.461974], [3.188399, 2.816861, 46.660294], [0.001237, 9.1e-05, 24.114914], [0.001237, 9.1e-05, 32.313234], [0.001237, 9.1e-05, 40.511554], [2.842737, 2.841591, 24.114914], [2.842737, 2.841591, 32.313234], [2.842737, 2.841591, 40.511554], [2.8415, 2.8415, -0.0], [0.001237, 9.1e-05, 28.214074], [0.001237, 9.1e-05, 36.412394], [0.001237, 9.1e-05, 44.610714], [2.842737, 2.841591, 28.214074], [2.842737, 2.841591, 36.412394], [2.842737, 2.841591, 44.610714], [2.872591, 5.548219, 26.164494], [2.872591, 5.548219, 34.362814], [2.872591, 5.548219, 42.561134], [5.67568, 2.735888, 26.164494], [5.67568, 2.735888, 34.362814], [5.67568, 2.735888, 42.561134], [2.812884, 0.134963, 22.065334], [2.812884, 0.134963, 30.263654], [2.812883, 0.134963, 38.461974], [2.812884, 0.134963, 46.660294], [0.009794, 2.947294, 30.263654], [0.009794, 2.947294, 38.461974], [0.009794, 2.947294, 46.660294]]}, "structure_after_relaxing_A": {"symbols": ["O", "O", "O", "O", "O", "O", "O", "O", "O", "O", "O", "O", "O", "O", "O", "O", "O", "O", "O", "O", "O", "O", "O", "O", "O", "O", "O", "O", "O", "O", "O", "O", "O", "Zr", "Zr", "Zr", "Ge", "Ge", "Ge", "Ge", "Ge", "Zr", "Zr", "Zr", "Ba", "Ba", "Ba", "Pb", "Pb", "Pb", "Ba", "Ba", "Pb", "Pb", "Pb", "O", "O", "O", "O", "O", "O", "O", "O", "O", "O", "O", "O", "O", "O", "O", "O", "O", "O", "O", "O", "O", "O", "O", "O", "O", "O", "O", "O", "O", "O", "O", "O", "O", "O", "O", "O", "O", "O", "O", "Sn", "Sn", "Sn", "Sn", "Sn", "Sn", "Sn", "Sn", "Sn", "Sn", "Sn", "Sn", "Sn", "Sr", "Sr", "Sr", "Pb", "Pb", "Pb", "Sr", "Sr", "Sr", "Sr", "Pb", "Pb", "Pb"], "cell": [[5.683, 0.0, 0.0], [0.0, 5.683, 0.0], [0.001237, 9.1e-05, 48.709875]], "positions": [[1.273641, 1.620947, 48.484761], [1.477857, 1.490417, 8.023666], [1.480335, 1.48339, 16.021509], [4.20606, 1.490447, 8.023982], [4.20203, 1.486739, 16.051508], [1.672806, 4.502405, 48.495832], [1.47784, 4.192619, 8.023534], [1.477759, 4.194201, 16.034052], [4.206043, 4.192649, 8.023851], [4.212235, 4.180617, 16.073253], [0.071363, 5.624385, 2.111549], [0.000821, 3.4e-05, 10.11968], [0.027989, -0.011142, 18.150048], [2.710279, 2.853925, 1.994995], [2.841085, 2.841621, 9.939708], [2.857952, 2.825083, 17.952475], [1.368661, 1.332286, 4.081068], [1.351768, 1.364175, 12.035638], [1.357865, 1.309968, 20.181967], [4.336811, 1.359941, 4.013017], [4.332585, 1.364163, 12.035517], [4.304167, 1.340299, 20.037152], [1.33039, 4.293598, 4.081512], [1.351765, 4.318936, 12.035757], [1.349499, 4.330077, 20.131021], [4.32739, 4.311528, 3.994232], [4.332582, 4.318923, 12.035637], [4.312334, 4.299068, 19.968567], [5.653743, -0.020847, 5.941877], [0.000529, 6.4e-05, 13.951594], [2.858389, 2.843362, 6.133773], [2.843265, 2.841478, 14.131566], [3.030187, 2.873944, 22.091692], [-0.00764, 0.046174, -0.046547], [0.00045, 3.3e-05, 8.023758], [0.007903, 0.015373, 16.054027], [2.84195, 2.841533, 8.023758], [2.816385, 2.838577, 16.040601], [0.006624, 0.011827, 4.027054], [0.000675, 4.9e-05, 12.035637], [-0.034359, 0.002799, 20.082393], [2.823989, 2.823603, 4.052862], [2.842175, 2.841549, 12.035637], [2.779029, 2.829843, 20.052324], [2.843482, 5.688137, 2.031478], [2.842265, 2e-05, 10.029677], [2.815705, -0.000624, 18.0631], [-0.014127, 2.995961, 2.120641], [0.00198, 2.84139, 10.029715], [-0.187716, 2.906645, 18.036874], [2.842751, -0.005528, 6.033095], [2.842085, 7.9e-05, 14.041597], [5.673464, 2.865728, 6.054555], [5.682369, 2.841709, 14.04156], [5.588852, 2.957106, 22.008389], [1.168523, 1.648942, 23.874756], [1.2343, 1.607667, 32.017072], [1.242078, 1.60328, 40.19226], [3.981108, 1.133218, 24.218997], [4.029451, 1.190814, 32.527879], [4.035351, 1.200148, 40.706388], [4.03112, 1.221504, -0.009222], [1.684608, 4.525957, 23.975278], [1.656023, 4.492368, 32.098589], [1.648865, 4.488414, 40.279476], [4.482372, 4.029103, 24.311027], [4.451176, 4.075515, 32.609396], [4.443816, 4.086552, 40.790504], [4.501389, 4.029582, 0.143183], [0.282978, 0.107759, 26.156844], [0.340098, 0.074739, 34.362814], [0.341205, 0.082824, 42.521222], [2.521749, 2.832626, 26.165574], [2.497076, 2.866321, 34.362814], [2.499889, 2.862652, 42.522896], [1.219475, 1.616654, 28.490972], [1.2343, 1.607667, 36.708557], [1.240472, 1.610938, 44.855077], [4.00994, 1.177629, 28.024706], [4.029451, 1.190814, 36.197749], [4.027475, 1.190603, 44.369879], [1.656458, 4.498262, 28.396149], [1.656024, 4.492368, 36.627039], [1.666858, 4.506881, 44.743165], [4.447536, 4.071074, 27.92359], [4.451176, 4.075515, 36.116232], [4.465281, 4.070052, 44.281253], [5.471638, 5.54283, 22.004763], [5.352648, 5.603848, 30.263732], [5.345376, 5.608443, 38.461974], [5.411329, 5.578458, 46.588895], [3.178979, 2.823727, 30.265473], [3.188399, 2.816861, 38.461974], [3.177531, 2.876657, 46.580581], [0.004188, -0.005896, 24.089939], [0.001237, 9.1e-05, 32.313234], [0.000664, 0.004924, 40.491419], [2.819308, 2.82368, 24.125307], [2.842737, 2.841591, 32.313234], [2.842912, 2.844358, 40.491834], [2.85494, 2.873215, -0.077031], [-0.010152, -0.002899, 28.21216], [0.001237, 9.1e-05, 36.412394], [0.009219, 0.010146, 44.551919], [2.845759, 2.840532, 28.219314], [2.842737, 2.841591, 36.412394], [2.836059, 2.847934, 44.554562], [2.865859, 5.552434, 26.157564], [2.872591, 5.548219, 34.362814], [2.869897, 5.557185, 42.527228], [5.708711, 2.712965, 26.142529], [5.67568, 2.735888, 34.362814], [5.674964, 2.748718, 42.528503], [2.827715, 0.032206, 22.043554], [2.80997, 0.129671, 30.25817], [2.812883, 0.134963, 38.461974], [2.82226, 0.136921, 46.580076], [0.005387, 2.944217, 30.261515], [0.009794, 2.947294, 38.461974], [-0.034696, 2.992484, 46.617642]]}}, "run_times": ["r²SCAN relaxation of a strained layer in the DFT code, 4 runs (20 atoms): 33 to 107 s each on 16 vCPUs (AMD EPYC, Intel Xeon).", "r²SCAN bands and permittivity of a strained layer in the DFT code, 2 runs (20 atoms): 126 to 342 s each on 16 vCPUs (Intel Xeon).", "r²SCAN, HSE06, dielectric-dependent hybrid and spin–orbit levels of a strained layer in the DFT code, 2 runs (20 atoms): 265 to 376 s each on 16 vCPUs (Intel Xeon).", "r²SCAN relaxation of the superlattice (120 atoms): 485 s on 16 vCPUs (Intel Xeon)."]}